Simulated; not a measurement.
{"formula": "Fe3P6O20", "space_group": "C222_1", "property": "orbital make-up of the electronic states", "method": {"name": "r²SCAN+U (U = 2.5 eV on Fe), with Löwdin's projections of the states", "program": "our DFT code", "known_error": "In our tests on eleven compounds of Cr to Ni, VASP's U, which acts on other orbitals than our DFT code's, gave the d states 1 to 9 points more of the valence edge, in one made the lowest empty state another band's, and moved the d states' centre up by up to 0.4 eV and the anion's p down by up to 0.6 in the five where those were compared, while another choice of orbitals often changes a share by 10 to 60% of itself."}, "notes": ["Our DFT code projects the states on free atoms' orbitals, made orthogonal by Löwdin's method, and our own script averages over energy, so counts and shares are approximate.", "A shell's centre is the mean energy of the middle 80% of its filled states, over all its element's atoms, and its marks are the means around their 10% and 90% points. Its count includes its share of the bonds, so a formally empty shell has one too.", "What a shell has below the lowest energy that is counted, as in the 2s bands of N, O and F, is left out, so its count can be short.", "Energies are from the valence-band top, and states are counted down to −12 eV. A shell may have gaps between its marks, so its centre is a mean and needn't be a level. Weight in a distant band can pull a mark far out, and the centre too.", "The U lowers the filled states of the shell that it acts on and raises the empty ones, so these figures depend on its size.", "The shares of the highest filled and the lowest empty state are means over any states that are degenerate with them. Those within 0.3 eV can differ, since a flatter band nearby can outweigh that state.", "The rest of the states lies in shells that aren't named, such as most elements' outer s, or in no orbital, as between the atoms. Most metals' empty p shells aren't projected on, so their neighbours' counts and shares take in part of that weight.", "The remaining notes are on the crystal's structure and ground state.", "In our tests on oxides, the gap in r²SCAN with a U missed measured ones by 0.5 eV on average, and was about as often too wide as too narrow.", "r²SCAN+U can choose the wrong magnetic order, or give one to a crystal that really has none."], "caution": "The crystal's structure or ground state is in some doubt; see the notes after the results.", "values": {"filled_shells": {"Fe 3d": {"electrons_per_atom": 5.6, "centre_eV": -5.65, "lower_mark_eV": -7.7, "upper_mark_eV": -1.8}, "P 3p": {"electrons_per_atom": 1.1, "centre_eV": -5.5, "lower_mark_eV": -9.1, "upper_mark_eV": -2.2}, "O 2p": {"electrons_per_atom": 5.0, "centre_eV": -3.03, "lower_mark_eV": -7.2, "upper_mark_eV": -0.7}}, "shares_within_0.3_eV_of_the_valence_band_top_percent": {"O 2p": 92, "Fe 3d": 5, "P 3p": 1, "the rest": 2}, "shares_within_0.3_eV_of_the_conduction_band_bottom_percent": {"O 2p": 80, "Fe 3d": 16, "P 3p": 1, "the rest": 3}, "shares_of_the_highest_filled_state_percent": {"O 2p": 90, "Fe 3d": 7, "P 3p": 1, "the rest": 2}, "shares_of_the_lowest_empty_state_percent": {"O 2p": 78, "Fe 3d": 17, "P 3p": 1, "the rest": 4}, "other_spins_edge_below_the_valence_band_top_eV": 0.05, "other_spins_edge_above_the_conduction_band_bottom_eV": 2.45, "top_and_bottom_have_opposite_spins": false}, "structure": {"cell": {"a": 10.139, "b": 13.308, "c": 12.197}, "sites": [["Fe", "4a", 0.1444, 0, 0], ["Fe", "4b", 0, 0.2491, 0.25], ["Fe", "4b", 0, 0.7124, 0.25], ["P", "8c", 0.057, 0.2003, 0.5158], ["P", "8c", 0.2314, 0.1295, 0.6813], ["P", "8c", 0.2408, 0.0691, 0.227], ["O", "8c", 0.019, 0.2861, 0.5936], ["O", "8c", 0.0365, 0.1118, 0.9774], ["O", "8c", 0.0781, 0.2422, 0.4033], ["O", "8c", 0.1248, 0.3562, 0.2006], ["O", "8c", 0.1305, 0.1435, 0.2148], ["O", "8c", 0.1314, 0.3914, 0.771], ["O", "8c", 0.1382, 0.1831, 0.7571], ["O", "8c", 0.1948, 0.0133, 0.683], ["O", "8c", 0.198, 0.1589, 0.5576], ["O", "8c", 0.2422, 0.4894, 0.6196]], "relaxed_in": "r²SCAN+U (U = 2.5 eV on Fe)", "starting_structure": "a calculated one from the Materials Project"}, "ground_state": {"method": "r²SCAN+U", "program": "our DFT code", "energy_above_hull_meV_per_atom": 47, "magnetic_order": "ferrimagnetic", "kind_of_order_is_decided_in_this_method": false}, "notes_on_the_results": {"notes": ["The remaining notes are on the crystal's structure and ground state.", "The magnetic order is undecided, since the lowest states are too close to rank with confidence.", "The electrons with a U may settle in several states, and this is the lowest that a search found in this cell."]}, "run_times": {"this_property": ["Our DFT code, r²SCAN+U single point with density of states (58 atoms, 48 k-points, 245-point k-mesh for the density of states, spin-polarised): 14 min on 16 vCPUs (AMD EPYC)."]}}